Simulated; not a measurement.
{"formula": "Cs2AgBiCl6", "space_group": "Fm-3m", "property": "relaxed structure and ground state", "method": {"name": "PBEsol", "program": "VASP 6.6.1", "in_general": "The crystal is relaxed with density functional theory in VASP, a plane-wave PAW code, using PBEsol, a GGA functional, with spin. DFT starts from a learned potential's guess (PET-MAD or PET-OMat) where that lies near the starting structure, and from the starting structure too where the guess goes far. A few collinear magnetic orders are tried wherever a moment survives, and the relaxation keeps the starting symmetry unless such an order lowers it. All this is at 0 K, for perfectly ordered crystals, without zero-point energy, spin–orbit coupling, a Hubbard U or long-range dispersion forces. VASP gives the energies, forces and stresses, and our own optimiser moves the atoms and the cell, with the stress corrected for the finite cutoff.", "caveats": ["Spin–orbit coupling, which is left out, may narrow or close this gap. In our tests on 266 insulators with bismuth, pooled over methods from PBE and r²SCAN to hybrids and G₀W₀, it took 0.45 eV off the gap in the median, and up to 1.7."]}, "values": {"volume_Å3_per_atom": 30.38, "density_g_per_cm3": 4.35, "formation_energy_eV_per_atom": -1.392, "band_gap_eV": 1.59, "least_direct_gap_eV": 2.67, "magnetic_order": "none"}, "structure": {"cell": {"a": 10.671}, "sites": [["Cs", "8c", 0.25, 0.25, 0.25], ["Ag", "4a", 0, 0, 0], ["Bi", "4b", 0.5, 0.5, 0.5], ["Cl", "24e", 0.2474, 0, 0]], "relaxed_in": "PBEsol", "starting_structure": "a measured one from the Crystallography Open Database", "before_relaxation": {"space_group": "Fm-3m", "cell": {"a": 10.793}, "sites": [["Cs", "8c", 0.25, 0.25, 0.25], ["Ag", "4a", 0, 0, 0], ["Bi", "4b", 0.5, 0.5, 0.5], ["Cl", "24e", 0.2522, 0, 0]]}}, "measured": ["Measured at an unlisted temperature: a = 10.793 Å (Gao et al., RSC Advances, 2024; COD 7249637). The relaxed volume is 3.4% smaller. In the measured cell, the relaxed fractional coordinates put every atom within 0.06 Å of its measured place."], "notes_on_the_results": {"notes": ["Relaxed Cs₂AgBiCl₆: space group Fm-3m, 10 atoms in the primitive cell, 30.38 Å³ per atom, 4.35 g/cm³", "Neighbours: Cs has 12 Cl at 3.77 Å [CsCl₁₂ cuboctahedron]. Ag has 6 Cl at 2.64 Å [AgCl₆ octahedron]. Bi has 6 Cl at 2.70 Å [BiCl₆ octahedron]. Cl has 1 Ag at 2.64 Å, 1 Bi at 2.70 Å (Ag–Cl–Bi 180°) and 4 Cs at 3.77 Å.", "Formation energy: −1.392 eV per atom, from bcc Cs (space group Im-3m), fcc Ag (space group Fm-3m), rhombohedral Bi (space group R-3m) and Cl₂ molecules.", "Magnetism: no moments survive from a start with parallel spins.", "Band gap (PBEsol): 1.59 eV, indirect, from X to L. The least direct gap is 2.67 eV, at a point near k = (0.78, 0.44, 0.22). Spin–orbit coupling, which is left out, may narrow or close this gap. In our tests on 266 insulators with bismuth, pooled over methods from PBE and r²SCAN to hybrids and G₀W₀, it took 0.45 eV off the gap in the median, and up to 1.7. Here k is in the reciprocal axes of the conventional cell."]}, "run_times": {"this_calculation": ["VASP, PBEsol single point, 2 runs (10 atoms): 23 s (4×4×4 k-mesh) and 26 s (16 k-points, spin-polarised, light settings) on 16 vCPUs (Intel Xeon).", "The learned potential PET-OMat, finite-difference Hessian to precondition DFT's relaxation (10 atoms): 9 s on 4 vCPUs (AMD EPYC).", "VASP, PBEsol relaxation (10 atoms, 16 k-points, 3 steps): 41 s on 16 vCPUs (Intel Xeon).", "VASP, PBEsol single point with band energies (10 atoms, 3×3×3 k-mesh, bands at 34 k-points): 50 s on 16 vCPUs (Intel Xeon).", "Together these used 38 vCPU-minutes."]}}